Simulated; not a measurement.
{"formula": "K2Sn2O3", "space_group": "R-3m", "property": "band gap under pressure", "method": {"name": "r²SCAN, from cells of slightly less and more volume with the shape and atoms relaxed, at 0 K", "program": "dft", "known_error": "In our tests of r²SCAN on nine mostly stiff crystals without moments, the gap's dE/d ln V was on average 1.0 eV from the measured one and its dE/dP 7 meV per GPa, though a soft crystal's error per GPa can be many times that."}, "notes": ["The slopes leave out spin–orbit coupling, which can change them.", "The remaining notes are on the crystal's structure and ground state.", "The gap in r²SCAN is typically 20 to 30% too narrow, by our tests.", "With spin–orbit coupling a gap in r²SCAN is usually too narrow, so it needn't be nearer the real one than the gap without."], "caution": "The crystal's structure or ground state is in some doubt; see the notes after the results.", "values": {"gap_slope_with_pressure_meV_per_GPa": -99.3, "gap_slope_with_log_volume_eV": 3.08, "least_direct_gap_slope_with_log_volume_eV": 3.08, "hydrostatic_bulk_modulus_GPa": 31.1}, "structure": {"cell": {"a": 6.014, "c": 14.265}, "sites": [["K", "3a", 0, 0, 0], ["K", "3b", 0, 0, 0.5], ["Sn", "6c", 0, 0, 0.2416], ["O", "9d", 0.5, 0, 0.5]], "relaxed_in": "r²SCAN", "starting_structure": "a measured one from the Crystallography Open Database"}, "ground_state": {"method": "r²SCAN", "program": "dft", "energy_above_hull_meV_per_atom": 5, "band_gap_eV": 1.36, "band_gap_with_spin_orbit_eV": 1.25, "magnetic_order": "none"}, "notes_on_the_results": {"notes": ["With 2% less and more volume (steps of 0.02 in ln V), and the shape and atoms relaxed, the pressure changes by +0.65 and −0.59 GPa, which is a bulk modulus of 31.1 GPa. Each 1% of volume changes a by 0.23% and c by 0.53%.", "The r²SCAN gap changes by −63 meV when squeezed and by +60 meV when stretched, so dE/d ln V is 3.08 eV and dE/dP is −99.3 meV per GPa.", "The gap stays direct, so the least direct gap has nearly the same slope.", "The remaining notes are on the crystal's structure and ground state.", "The crystal lies 5 meV per atom above another structure of this formula, one from the Materials Project in space group I2_13."]}, "run_times": {"this_property": ["r²SCAN relaxation in a fixed cell, 5 runs (7 atoms, 7×7×7 k-mesh): from 5 s (1 step) to 8 s (3 steps) on 16 vCPUs (AMD EPYC), summing to 33 s.", "r²SCAN single point with band energies, 3 runs (7 atoms, 4×4×4 k-mesh, bands at 35 k-points): 6 to 7 s each on 4 vCPUs (AMD EPYC), summing to 19 s.", "Together these used 10 vCPU-minutes."]}}